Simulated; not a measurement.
{"material": "Cd(0001) on BP(110) (zinc blende structure)", "family": "metal films on covalent crystals", "design": {"metal": "Cd(0001)", "substrate": "BP(110)"}, "interface": "Cd(0001) on BP(110) (zinc blende structure)", "metal_structure": "hcp", "model": "A clean film on a clean face, at 0 K. It is strained to a common cell with at least six of its atoms to a layer, and never to a smaller one or a multiple of that, even where the two lattices match, so it usually meets the face at many different sites. The work of adhesion is the work to part them, or twice the metal's surface energy if that is less. The contact angle follows from it by the Young–Dupré equation.", "method": "r²SCAN+rVV10 with PAW at 450 eV, in the DFT code. The learned potential PET-MAD searched for the face's reconstruction and the film's placing, and DFT relaxed the lowest that it found, with the ceramic's lower half held and the film's outer layers rigid. There is no dipole correction. Each material's crystal and surface energy, and an insulator's band edges, were calculated once beforehand, and aren't among this design's timed runs.", "check_against_measurements": {"summary": "This method failed its check. The work of adhesion was compared with published wetting, mostly read at second hand. Nearly all is of liquid drops, whose works were divided by 0.78, the median ratio of the liquids' measured tensions to the calculated surface energies. On 27 pairs, changes were 0.65 J/m² off, where 0.45 was allowed and predicting none gives 0.61, and the values were 0.7 J/m² too high on average, perhaps because the measured faces were oxidised. Changes of metal on one crystal were 0.44 off, against 0.70, and changes of crystal 0.92, against 0.36. The angle was not scored, and the height and the barrier are unchecked. Only six of the listed crystals were compared, and no film of Sb, Bi or a compound.", "properties": {}}, "work_of_adhesion_J_per_m2": 0.92, "work_to_part_J_per_m2": 0.94, "work_to_part_before_sides_relax_J_per_m2": 1.94, "work_to_part_by_PET_MAD_J_per_m2": 0.69, "given_back_as_sides_relax_J_per_m2": {"film": 0.35, "ceramic": 0.65}, "contact_angle_degrees": 0, "metal_surface_energy_J_per_m2": 0.46, "ceramic_surface_energy_mean_of_both_faces_J_per_m2": 2.31, "first_layer_above_highest_ceramic_atom_angstrom": 2.23, "first_layer_to_nearest_ceramic_atom": {"Cd–B": {"least_angstrom": 2.33, "mean_angstrom": 2.84, "film_atoms": 13, "film_atoms_near_the_least": 7, "near_means_within_angstrom": 0.35}, "Cd–P": {"least_angstrom": 2.56, "mean_angstrom": 2.86, "film_atoms": 13, "film_atoms_near_the_least": 8, "near_means_within_angstrom": 0.35}}, "in_the_top_angstrom_of_a_cell_of_the_bare_face": "1 P and 1 B", "area_angstrom2": 101.6, "film_principal_strains": [0.0267, -0.003], "angle_as_laid_between_film_shortest_in_plane_bond_and_face_shortest_repeat_degrees": 6.7, "k_mesh": [3, 2, 1], "electron_barrier_with_HSE06_edges_eV": 1.34, "ceramic_HSE06_gap_on_its_mesh_eV": 1.99, "barrier_range_over_the_middle_atoms_eV": 0.21, "barrier_definition": "The bulk's HSE06 conduction edge, lined up on the electrostatic potential at the slab's middle atoms, less the slab's r²SCAN+rVV10 Fermi level. The range is the span of those atoms' line-ups. That span is between single sites of a thin, relaxed slab, and isn't the mean's error. In 173 test designs the innermost atoms alone moved the mean by at most about 0.25 eV.", "bulk_HSE06_and_r2SCAN_edges_seconds_on_16_CPUs": 7, "structure_relaxed_by_PET_MAD": {"cell_angstrom": [[-6.406, 4.53, 0.0], [-9.61, -9.06, 0.0], [0.0, 0.0, 30.122]], "elements": ["B", "B", "B", "B", "B", "B", "B", "P", "P", "P", "P", "P", "P", "P", "B", "B", "B", "B", "B", "B", "B", "P", "P", "P", "P", "P", "P", "P", "B", "B", "B", "B", "B", "B", "B", "P", "P", "P", "P", "P", "P", "P", "B", "B", "B", "B", "B", "B", "B", "P", "P", "P", "P", "P", "P", "P", "B", "B", "B", "B", "B", "B", "B", "P", "P", "P", "P", "P", "P", "P", "B", "B", "B", "B", "B", "B", "B", "P", "P", "P", "P", "P", "P", "P", "Cd", "Cd", "Cd", "Cd", "Cd", "Cd", "Cd", "Cd", "Cd", "Cd", "Cd", "Cd", "Cd", "Cd", "Cd", "Cd", "Cd", "Cd", "Cd", "Cd", "Cd", "Cd", "Cd", "Cd", "Cd", "Cd", "Cd", "Cd", "Cd", "Cd", "Cd", "Cd", "Cd", "Cd", "Cd", "Cd", "Cd", "Cd", "Cd", "Cd", "Cd", "Cd", "Cd", "Cd", "Cd", "Cd", "Cd", "Cd", "Cd", "Cd", "Cd", "Cd"], "positions_angstrom": [[-11.211, -2.515, 5.973], [-8.008, -2.515, 5.973], [-8.008, 2.015, 5.973], [-4.804, -2.515, 5.973], [-4.804, 2.015, 5.973], [-11.211, -7.045, 5.973], [-8.008, -7.045, 5.973], [-12.812, -3.459, 5.5], [-9.609, -3.459, 5.5], [-9.609, 1.071, 5.5], [-6.406, -3.459, 5.5], [-6.406, 1.071, 5.5], [-3.203, 1.071, 5.5], [-9.609, -7.989, 5.5], [-12.813, -4.531, 7.23], [-9.61, -4.531, 7.23], [-9.61, -0.001, 7.23], [-6.406, -4.531, 7.23], [-6.406, -0.001, 7.23], [-3.203, -0.001, 7.23], [-6.406, 4.529, 7.23], [-11.211, -1.104, 7.231], [-8.008, -1.104, 7.231], [-1.601, -1.104, 7.231], [-4.805, -1.104, 7.231], [-14.414, -5.634, 7.231], [-11.211, -5.634, 7.231], [-8.008, -5.634, 7.231], [-11.211, -2.265, 8.842], [-8.008, -2.265, 8.842], [-8.008, 2.265, 8.842], [-4.805, -2.265, 8.842], [-4.805, 2.265, 8.842], [-11.211, -6.795, 8.842], [-8.008, -6.795, 8.842], [-12.813, -3.398, 8.842], [-9.61, -3.398, 8.842], [-9.61, 1.132, 8.842], [-6.406, -3.398, 8.842], [-6.406, 1.132, 8.842], [-3.203, 1.132, 8.842], [-9.61, -7.928, 8.842], [-12.81, -4.522, 10.464], [-9.611, -4.527, 10.449], [-9.612, -0.004, 10.44], [-6.412, -4.532, 10.446], [-6.407, -0.004, 10.437], [-3.198, -0.006, 10.437], [0.007, 0.002, 10.456], [-11.219, -1.134, 10.456], [-8.011, -1.134, 10.445], [-1.596, -1.133, 10.445], [-4.805, -1.134, 10.438], [-4.799, 3.399, 10.445], [-11.209, -5.667, 10.457], [-8.012, -5.669, 10.468], [-11.22, -2.262, 12.069], [-8.015, -2.268, 12.044], [-8.009, 2.25, 12.032], [-4.812, -2.282, 12.018], [-4.798, 2.238, 12.015], [-11.204, -6.816, 12.059], [-8.01, -6.798, 12.101], [-12.816, -3.386, 12.113], [-9.619, -3.382, 12.06], [-9.611, 1.137, 12.051], [-6.414, -3.394, 12.061], [-6.402, 1.128, 12.052], [-3.192, 1.125, 12.056], [-9.601, -7.926, 12.105], [-12.801, -4.618, 13.594], [-9.625, -4.549, 13.587], [-9.621, -0.05, 13.566], [-6.424, -4.558, 13.602], [-6.406, -0.063, 13.57], [-3.217, -0.093, 13.547], [-6.398, 4.384, 13.545], [-11.217, -1.112, 13.694], [-8.007, -1.133, 13.673], [-1.603, -1.16, 13.675], [-4.802, -1.164, 13.64], [-4.776, 3.361, 13.649], [-11.196, -5.664, 13.656], [-8.028, -5.617, 13.702], [-14.686, -1.79, 16.219], [-17.607, -2.419, 15.871], [-10.393, 1.516, 15.421], [-13.414, 1.455, 15.458], [-16.413, 1.427, 15.406], [-19.186, 0.532, 15.988], [-6.16, 4.461, 16.168], [-9.139, 4.011, 16.748], [-12.152, 3.781, 16.845], [-15.219, 3.892, 16.742], [-11.826, -1.035, 16.578], [-10.8, 5.916, 15.288], [-7.343, 1.478, 15.409], [-13.451, -1.006, 19.098], [-16.353, -1.363, 18.652], [-9.199, 2.103, 19.011], [-12.19, 1.712, 19.014], [-15.116, 1.347, 18.309], [-18.011, 1.043, 19.009], [-14.527, -3.873, 19.03], [-7.815, 4.97, 19.256], [-10.791, 4.797, 19.31], [-13.78, 4.296, 19.328], [-10.399, -0.699, 19.266], [-19.266, -1.697, 18.299], [-6.228, 2.426, 18.346], [-14.744, -1.97, 21.836], [-17.701, -2.319, 21.836], [-10.555, 1.166, 21.836], [-13.512, 0.817, 21.836], [-16.469, 0.469, 21.836], [-19.426, 0.12, 21.836], [-6.366, 4.302, 21.836], [-9.323, 3.954, 21.836], [-12.28, 3.605, 21.836], [-15.237, 3.257, 21.836], [-11.787, -1.622, 21.836], [-11.048, 6.393, 21.836], [-7.598, 1.514, 21.836], [-13.348, -0.925, 24.622], [-16.304, -1.273, 24.622], [-9.159, 2.211, 24.622], [-12.116, 1.863, 24.622], [-15.072, 1.514, 24.622], [-18.029, 1.166, 24.622], [-14.58, -3.713, 24.622], [-7.927, 4.999, 24.622], [-10.884, 4.65, 24.622], [-13.84, 4.302, 24.622], [-10.391, -0.576, 24.622], [-19.261, -1.622, 24.622], [-6.202, 2.56, 24.622]]}, "structure_relaxed_by_DFT": {"cell_angstrom": [[-6.406, 4.53, 0.0], [-9.61, -9.06, 0.0], [0.0, 0.0, 30.122]], "elements": ["B", "B", "B", "B", "B", "B", "B", "P", "P", "P", "P", "P", "P", "P", "B", "B", "B", "B", "B", "B", "B", "P", "P", "P", "P", "P", "P", "P", "B", "B", "B", "B", "B", "B", "B", "P", "P", "P", "P", "P", "P", "P", "B", "B", "B", "B", "B", "B", "B", "P", "P", "P", "P", "P", "P", "P", "B", "B", "B", "B", "B", "B", "B", "P", "P", "P", "P", "P", "P", "P", "B", "B", "B", "B", "B", "B", "B", "P", "P", "P", "P", "P", "P", "P", "Cd", "Cd", "Cd", "Cd", "Cd", "Cd", "Cd", "Cd", "Cd", "Cd", "Cd", "Cd", "Cd", "Cd", "Cd", "Cd", "Cd", "Cd", "Cd", "Cd", "Cd", "Cd", "Cd", "Cd", "Cd", "Cd", "Cd", "Cd", "Cd", "Cd", "Cd", "Cd", "Cd", "Cd", "Cd", "Cd", "Cd", "Cd", "Cd", "Cd", "Cd", "Cd", "Cd", "Cd", "Cd", "Cd", "Cd", "Cd", "Cd", "Cd", "Cd", "Cd"], "positions_angstrom": [[-11.211, -2.515, 5.973], [-8.008, -2.515, 5.973], [-8.008, 2.015, 5.973], [-4.804, -2.515, 5.973], [-4.804, 2.015, 5.973], [-11.211, -7.045, 5.973], [-8.008, -7.045, 5.973], [-12.812, -3.459, 5.5], [-9.609, -3.459, 5.5], [-9.609, 1.071, 5.5], [-6.406, -3.459, 5.5], [-6.406, 1.071, 5.5], [-3.203, 1.071, 5.5], [-9.609, -7.989, 5.5], [-12.813, -4.531, 7.23], [-9.61, -4.531, 7.23], [-9.61, -0.001, 7.23], [-6.406, -4.531, 7.23], [-6.406, -0.001, 7.23], [-3.203, -0.001, 7.23], [-6.406, 4.529, 7.23], [-11.211, -1.104, 7.231], [-8.008, -1.104, 7.231], [-1.601, -1.104, 7.231], [-4.805, -1.104, 7.231], [-14.414, -5.634, 7.231], [-11.211, -5.634, 7.231], [-8.008, -5.634, 7.231], [-11.211, -2.265, 8.842], [-8.008, -2.265, 8.842], [-8.008, 2.265, 8.842], [-4.805, -2.265, 8.842], [-4.805, 2.265, 8.842], [-11.211, -6.795, 8.842], [-8.008, -6.795, 8.842], [-12.813, -3.398, 8.842], [-9.61, -3.398, 8.842], [-9.61, 1.132, 8.842], [-6.406, -3.398, 8.842], [-6.406, 1.132, 8.842], [-3.203, 1.132, 8.842], [-9.61, -7.928, 8.842], [-12.81, -4.522, 10.467], [-9.61, -4.526, 10.449], [-9.612, -0.007, 10.443], [-6.412, -4.532, 10.45], [-6.407, -0.004, 10.44], [-3.2, -0.005, 10.443], [0.007, 0.004, 10.462], [-11.218, -1.131, 10.452], [-8.008, -1.132, 10.444], [-1.596, -1.126, 10.442], [-4.804, -1.13, 10.435], [-4.799, 3.406, 10.441], [-11.208, -5.661, 10.455], [-8.011, -5.664, 10.466], [-11.214, -2.264, 12.051], [-8.013, -2.27, 12.03], [-8.009, 2.251, 12.012], [-4.81, -2.281, 12.007], [-4.797, 2.245, 12.003], [-11.202, -6.812, 12.051], [-8.007, -6.792, 12.097], [-12.813, -3.387, 12.104], [-9.616, -3.392, 12.054], [-9.608, 1.135, 12.055], [-6.41, -3.399, 12.064], [-6.4, 1.135, 12.053], [-3.19, 1.133, 12.061], [-9.597, -7.923, 12.103], [-12.796, -4.606, 13.616], [-9.621, -4.544, 13.607], [-9.61, -0.051, 13.594], [-6.412, -4.56, 13.633], [-6.402, -0.048, 13.593], [-3.208, -0.074, 13.576], [-6.392, 4.419, 13.588], [-11.209, -1.136, 13.675], [-7.994, -1.143, 13.655], [-1.595, -1.143, 13.633], [-4.797, -1.15, 13.611], [-4.777, 3.381, 13.616], [-11.194, -5.661, 13.643], [-8.028, -5.63, 13.704], [-14.719, -1.869, 16.189], [-17.622, -2.358, 15.906], [-10.56, 1.539, 15.37], [-13.597, 1.445, 15.41], [-16.547, 1.379, 15.395], [-19.243, 0.41, 16.008], [-6.225, 4.459, 16.108], [-9.201, 3.958, 16.532], [-12.266, 3.8, 16.624], [-15.341, 3.924, 16.534], [-11.924, -0.987, 16.412], [-10.812, 6.042, 15.327], [-7.378, 1.567, 15.388], [-13.45, -0.919, 18.929], [-16.36, -1.299, 18.739], [-9.209, 2.186, 18.917], [-12.185, 1.824, 18.91], [-15.09, 1.397, 18.122], [-17.992, 1.15, 18.816], [-14.542, -3.828, 18.863], [-7.876, 4.992, 18.984], [-10.882, 4.76, 19.053], [-13.882, 4.319, 19.067], [-10.443, -0.6, 19.038], [-19.302, -1.674, 18.29], [-6.298, 2.427, 18.199], [-14.752, -1.934, 21.539], [-17.709, -2.282, 21.539], [-10.563, 1.203, 21.539], [-13.52, 0.854, 21.539], [-16.477, 0.506, 21.539], [-19.434, 0.157, 21.539], [-6.374, 4.339, 21.539], [-9.331, 3.99, 21.539], [-12.288, 3.642, 21.539], [-15.245, 3.293, 21.539], [-11.795, -1.585, 21.539], [-11.056, 6.43, 21.539], [-7.606, 1.551, 21.539], [-13.356, -0.888, 24.324], [-16.313, -1.237, 24.324], [-9.167, 2.248, 24.324], [-12.124, 1.9, 24.324], [-15.081, 1.551, 24.324], [-18.038, 1.203, 24.324], [-14.588, -3.676, 24.324], [-7.935, 5.036, 24.324], [-10.892, 4.687, 24.324], [-13.849, 4.339, 24.324], [-10.399, -0.54, 24.324], [-19.27, -1.585, 24.324], [-6.21, 2.596, 24.324]]}, "work_of_adhesion_is_capped": "The calculated work to part is larger than the metal's own work of cohesion, so the work of adhesion is the latter. The work to part is the interface's, and a margin of under about 0.1 J/m² doesn't settle which would break first.", "run_times": ["search of a film's placings with PET-MAD (136 atoms): 151 s on 16 vCPUs (AMD EPYC).", "r²SCAN+rVV10 relaxation of a slab, 5 runs (52 to 136 atoms): 59 to 805 s each on 16 vCPUs (Intel Xeon).", "r²SCAN+rVV10 levels of a slab (136 atoms): 87 s on 16 vCPUs (Intel Xeon)."]}